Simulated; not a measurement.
{"formula": "Pr4B4O11F2", "space_group": "C2/c", "property": "electric field gradients and quadrupole couplings", "method": {"name": "r²SCAN", "program": "our DFT code", "known_error": "In our tests on 74 crystals, 83 quadrupole couplings of various elements lay typically 10% from the measured ones, and within 25% four times in five, though small ones can be far off."}, "notes": ["The gradients are for atoms at rest. Vzz is the tensor's principal value of largest size. A coupling is the size of eQVzz/h, for the isotope's tabulated quadrupole moment Q (Stone, IAEA, INDC(NDS)-0833, 2021). A site's number counts its element's sites in the structure's order.", "Any hyperfine field from the 4f moments of Pr is left out.", "The remaining notes are on the crystal's structure and ground state.", "Pr is calculated as trivalent, with its 4f electrons held in the core, so their moment and levels are left out. Its PAW file is pslibrary's, regenerated with an added f projector that was set by agreement with VASP.", "Pr's filled 4f level can really lie above the anions' bands, and narrow the gap greatly.", "The gap in r²SCAN is usually too narrow, unless a real 4f level lies inside it."], "caution": "Some of these results are doubtful; see the notes after them.", "values": {"sites": {"Pr1": {"Vzz_1e21_V_per_m2": null}, "Pr2": {"Vzz_1e21_V_per_m2": null}, "B1": {"Vzz_1e21_V_per_m2": -1.1, "asymmetry": 0.97, "Vzz_axis": "at 28° to its shortest bond (to O)", "isotope": "11B", "quadrupole_coupling_size_MHz": 1.07, "highest_NQR_line_MHz": 0.616}, "B2": {"Vzz_1e21_V_per_m2": 2.73, "asymmetry": 0.21, "Vzz_axis": "at 90° to its shortest bond (to O)", "isotope": "11B", "quadrupole_coupling_size_MHz": 2.68, "highest_NQR_line_MHz": 1.35}, "O1": {"Vzz_1e21_V_per_m2": 8.29, "asymmetry": 0.55, "isotope": "17O", "quadrupole_coupling_size_MHz": 5.13, "highest_NQR_line_MHz": 1.46}, "O2": {"Vzz_1e21_V_per_m2": -6.24, "asymmetry": 0.53, "isotope": "17O", "quadrupole_coupling_size_MHz": 3.86, "highest_NQR_line_MHz": 1.1}, "O3": {"Vzz_1e21_V_per_m2": 7.38, "asymmetry": 0.39, "isotope": "17O", "quadrupole_coupling_size_MHz": 4.57, "highest_NQR_line_MHz": 1.33}, "O4": {"Vzz_1e21_V_per_m2": 5.51, "asymmetry": 0.08, "isotope": "17O", "quadrupole_coupling_size_MHz": 3.41, "highest_NQR_line_MHz": 1.02}, "O5": {"Vzz_1e21_V_per_m2": -5.16, "asymmetry": 0.93, "isotope": "17O", "quadrupole_coupling_size_MHz": 3.19, "highest_NQR_line_MHz": 0.854}, "O6": {"Vzz_1e21_V_per_m2": 5.59, "asymmetry": 0.23, "isotope": "17O", "quadrupole_coupling_size_MHz": 3.46, "highest_NQR_line_MHz": 1.03}, "F": {"Vzz_1e21_V_per_m2": -2.21, "asymmetry": 0.51}}}, "structure": {"cell": {"a": 14.004, "b": 4.737, "c": 14.065, "beta": 91.03}, "sites": [["Pr", "8f", 0.058, 0.0269, 0.3708], ["Pr", "8f", 0.2214, 0.0237, 0.128], ["B", "8f", 0.0922, 0.4831, 0.2153], ["B", "8f", 0.0942, 0.4496, 0.528], ["O", "4e", 0, 0.3618, 0.25], ["O", "8f", 0.0806, 0.1648, 0.5376], ["O", "8f", 0.0875, 0.3786, 0.1079], ["O", "8f", 0.0999, 0.2213, 0.7255], ["O", "8f", 0.1121, 0.444, 0.9399], ["O", "8f", 0.1698, 0.3206, 0.2575], ["F", "8f", 0.23, 0.0217, 0.4246]], "relaxed_in": "r²SCAN", "starting_structure": "a calculated one from the Materials Project"}, "ground_state": {"method": "r²SCAN", "program": "our DFT code", "energy_above_hull_meV_per_atom": 1, "magnetic_order_without_4f_moments": "none"}, "notes_on_the_results": {"notes": ["In 10²¹ V/m², Vzz comes out as −14.1 (asymmetry 0.50) at Pr1 and −12.5 (asymmetry 0.36) at Pr2. That isn't given as a value, since the 4f electrons are frozen as a round shell, which leaves out their own gradient.", "By Löwdin's projections, B1's p orbital along the axis of Vzz holds 0.63 electrons, and the two across it 0.59 each on average; B2's p orbital along the axis of Vzz holds 0.53 electrons, and the two across it 0.65 each on average. These counts move charge from anions to cations, so they compare only between sites with like neighbours, and to about 0.03 electron. In our tests an imbalance of under 0.2 electron followed the gradient poorly.", "Where the asymmetry is near 1, Vzz's sign and axis say little."]}, "run_times": {"this_property": ["Our DFT code, r²SCAN single point with electric field gradients (42 atoms, 80 k-points): 17 s on 16 vCPUs (AMD EPYC).", "Our DFT code, r²SCAN single point (42 atoms, 80 k-points): 31 s on 16 vCPUs (AMD EPYC).", "Together these used 13 vCPU-minutes."]}}